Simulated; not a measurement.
{"formula": "Tl2Ba3I8", "space_group": "C2/m", "property": "Bader charges", "method": {"name": "r²SCAN+rVV10, with Bader's analysis of the density", "program": "our DFT code", "known_error": "In our tests on over 100 crystals, our DFT code's and VASP's mean charges of an element differed by 0.01 e in the median, and by about 0.3 e at most, in perchlorates, where our DFT code's match a calculation with all the electrons."}, "notes": ["A Bader charge is not an oxidation state: in a salt it's usually smaller, and in an alloy it also counts how the atoms share the space.", "Our own script averages the atoms' charges, and gives any maximum of the density on a bond between two like atoms of a non-metal or metalloid to those atoms.", "The values leave out spin–orbit coupling.", "The remaining notes are on the crystal's structure and ground state.", "Without spin–orbit coupling, the gap in r²SCAN+rVV10 of a halide of Tl or Pb is typically about 10% too narrow.", "With spin–orbit coupling a gap in r²SCAN+rVV10 is usually too narrow, so it needn't be nearer the real one than the gap without."], "caution": "The crystal's structure or ground state is in some doubt; see the notes after the results.", "structure": {"cell": {"a": 14.975, "b": 10.245, "c": 8.599, "beta": 90.06}, "sites": [["Tl", "4i", 0.2841, 0, 0.9935], ["Ba", "2a", 0, 0, 0], ["Ba", "4h", 0, 0.2527, 0.5], ["I", "4i", 0.126, 0, 0.3339], ["I", "4i", 0.3716, 0, 0.6389], ["I", "8j", 0.1324, 0.2276, 0.8255]], "relaxed_in": "r²SCAN+rVV10", "starting_structure": "a calculated one from the Alexandria database"}, "values": {"mean_charges_e": {"Tl": 0.61, "Ba": 1.5, "I": -0.72}, "mean_basin_volumes_Å3": {"Tl": 34.6, "Ba": 29.6, "I": 58.7}}, "ground_state": {"method": "r²SCAN+rVV10", "program": "our DFT code", "energy_above_hull_meV_per_atom": 107, "magnetic_order": "none"}, "notes_on_the_results": {"notes": ["The basins leave out 5% of the cell, where the density is under 0.001 electrons per bohr³.", "The remaining notes are on the crystal's structure and ground state.", "The crystal's relaxation moved far from the starting structure."]}, "run_times": {"this_property": ["Our DFT code, r²SCAN+rVV10 single point with Bader charges (13 atoms, 72 k-points): 14 s on 16 vCPUs (Intel Xeon)."]}}